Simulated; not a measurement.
{"formula": "Ba4SbAsI2", "space_group": "P2/m", "property": "refractive index and optical absorption", "method": {"name": "r²SCAN+rVV10 by independent particles, moved to HSE06's gap, without excitons, local fields, phonons or spin–orbit coupling", "program": "dft", "known_error": "In our tests on 54 crystals with direct gaps over 1.2 eV, it missed the refractive index measured below the gap by 3% on average, while Abbe numbers were about a quarter too high, and absorption near the edge was often only half the measured."}, "notes": ["If p, d or f levels of Sb and I form a band edge, spin–orbit coupling mixes them, which can brighten a weak or forbidden transition, though not one that parity forbids, and can shrink the spread between polarisations.", "The onsets share the error of HSE06's gap. In our tests on 150 semiconductors to which it gave 1 to 4 eV, HSE06 missed the measured gap by 0.3 eV on average, and was up to about 1 eV too narrow in ionic ones.", "The remaining notes are on the crystal's structure and ground state.", "Without spin–orbit coupling, a narrow gap in r²SCAN+rVV10 of a compound of Sb, Te, Hg or Tl can be too wide as well as too narrow."], "caution": "Some of these results are doubtful; see the notes after them.", "structure": {"cell": {"a": 8.549, "b": 4.927, "c": 8.697, "beta": 109.12}, "sites": [["Ba", "2m", 0.2721, 0, 0.7904], ["Ba", "2n", 0.2478, 0.5, 0.2139], ["Sb", "1a", 0, 0, 0], ["As", "1e", 0.5, 0.5, 0], ["I", "1f", 0, 0.5, 0.5], ["I", "1g", 0.5, 0, 0.5]], "relaxed_in": "r²SCAN+rVV10", "starting_structure": "a calculated one from the Alexandria database"}, "values": {"refractive_index_at_long_wavelengths": 2.45, "electronic_permittivity": 5.99, "refractive_index_at_589_nm": 2.78, "refractive_index_at_589_nm_by_polarisation": {"along b": 2.73, "at 8° from c": 2.79, "nearly perpendicular to the bc plane": 2.82}, "birefringence_at_long_wavelengths": 0.028, "birefringence_at_589_nm": 0.082, "abbe_number": null, "onset_of_direct_absorption_at_1_per_μm_eV": 1.65, "onset_above_band_gap_eV": 0.16, "onset_of_direct_absorption_at_10_per_μm_eV": 2.36, "direct_absorption_at_589_nm_per_μm": 8.2, "efficiency_of_an_ideal_solar_cell_0.5_μm_thick_by_direct_absorption_percent": 28.1}, "ground_state": {"method": "r²SCAN+rVV10", "program": "dft", "energy_above_hull_meV_per_atom": 8, "magnetic_order": "none"}, "notes_on_the_results": {"notes": ["Every transition is moved up by 0.35 eV, which makes the least direct gap 1.49 eV, as in HSE06. That is also its band gap.", "The transition across r²SCAN+rVV10's least direct gap, at Γ, is weak: its Kane energy 2|p|²/m is 0.33 eV, as a mean over polarisations. The first transition at that point whose mean Kane energy is 1 eV or more lies 1.11 eV higher.", "Some polarisation reaches 1 per μm at 1.52 eV, and at 1.76 eV all of them do, a spread of 0.24 eV. The first polarisation lies along b and the last nearly perpendicular to the ab plane, 90° apart.", "Up to 8 eV, the mean ε₂, smoothed by 0.1 eV, has peaks of 4.1 at 2.8 eV and 6.3 at 5.8 eV.", "Light of 589 nm lies above the direct gap, so the index there is the real part of a complex one, which we haven't tested and which can change fast with the wavelength. The mean index doesn't rise from 656 nm to 486, where it is 2.85 and 2.84, so it has no Abbe number.", "Sunlight (AM1.5G) offers 29.3 mA/cm² above the band gap of 1.49 eV, of which a film 500 nm thick on a mirror, with no reflection at its front, absorbs 25.6. With only the radiative loss of a perfect absorber with that gap, a film's efficiency would be 28.1%.", "Spin–orbit coupling, which is left out, narrows the least direct gap by 0.10 eV, and may move the onsets by as much."]}, "run_times": {"this_property": ["HSE06 single point with band energies (8 atoms, 48 k-points, bands at 5 k-points): 27 s on 16 vCPUs (Intel Xeon).", "r²SCAN+rVV10 single point with independent-particle optics (8 atoms, 54 k-points, 130 bands, k·p interpolation between the k-points): 93 s on 4 vCPUs (Intel Xeon).", "r²SCAN+rVV10 single point with independent-particle optics (8 atoms, 54 k-points, 1 k-point for the optics, 36 empty bands): 49 s on 4 vCPUs (Intel Xeon).", "Together these used 17 vCPU-minutes."]}}